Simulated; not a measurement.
{"formula": "Zr2Pd3Pt4", "space_group": "C2/m", "property": "plasma frequency and Fermi velocity", "method": {"name": "r²SCAN", "program": "The DFT code and BoltzTraP2 26.3.1", "known_error": "In our tests on 28 metals, its plasma frequencies missed the measured ones by 13% in the median and were mostly too high, most of all in the magnets Fe and FeSn, at 1.7 and 2.6 times the measured."}, "notes": ["BoltzTraP2 interpolated the bands from 1030 irreducible k-points. The sums over the Fermi surface are at 300 K, without spin–orbit coupling. The plasma frequency is Drude's, unscreened. All electrons are taken to have one mean free path λ, which isn't calculated. Correlations that make electrons heavier are left out."], "structure": {"cell": {"a": 9.049, "b": 4.028, "c": 8.439, "beta": 108.86}, "sites": [["Zr", "4i", 0.3311, 0, 0.7761], ["Pd", "2a", 0, 0, 0], ["Pd", "4i", 0.3373, 0, 0.4495], ["Pt", "4i", 0.0009, 0, 0.6652], ["Pt", "4i", 0.3343, 0, 0.1085]], "relaxed_in": "r²SCAN", "starting_structure": "a calculated one from the Alexandria database"}, "values": {"plasma_frequency_eV": 3.23, "rms_fermi_velocity_1e5_m_per_s": 3.51, "resistivity_times_mean_free_path_1e-16_ohm_m2": 18.8, "lowest_plasma_frequency_eV": 2.91, "highest_plasma_frequency_eV": 3.51, "resistivity_times_mean_free_path_along_best_axis_1e-16_ohm_m2": 16.4, "resistivity_times_mean_free_path_along_worst_axis_1e-16_ohm_m2": 24.5}, "ground_state": {"method": "r²SCAN", "program": "dft", "energy_above_hull_meV_per_atom": 72, "magnetic_order": "none"}, "notes_on_the_results": {"notes": ["The plasma frequency is 3.51 eV at 9° from a, 3.23 along b and 2.91 at 9° from the normal to the ab plane, with a root mean square of 3.23. On their own k-mesh, these sums have 0.52 states per eV and atom at the Fermi level.", "The resistivity times λ is 16.4 × 10⁻¹⁶ Ω m² along b, 17.2 at 3° from a and 24.5 at 3° from the normal to the ab plane, with a harmonic mean of 18.8."]}, "run_times": {"this_property": ["r²SCAN single point with band energies, 5 runs (9 atoms, 320 k-points): from 22 s (bands at 148 k-points) to 36 s (bands at 1,030 k-points) on 16 vCPUs (Intel Xeon), summing to 2.1 min.", "BoltzTraP2, band interpolation and Boltzmann transport, 3 runs (9 atoms, 5 bands): from 4 s (148 irreducible k-points) to 7 s (1,030 irreducible k-points) on 4 vCPUs (AMD EPYC), summing to 16 s.", "Together these used 35 vCPU-minutes."]}}